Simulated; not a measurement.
{"material": "amorphous Cu₅₆Y₂₁Si₁₅Al₈", "nominal_atomic_percent": {"Al": 8.0, "Cu": 56.0, "Si": 15.0, "Y": 21.0}, "how_its_cells_were_made": "The learned potential PET-MAD-S 1.6 cooled 6 melts of about 100 atoms (starting temperature 1800 to 2100 K) at 20 to 23 K/ps, with its pressure corrected to DFT's, to 45% of their starting temperature, and then to 300 K in a few ps. VASP, in r²SCAN at one k-point, without spin, then relaxed each glass's atoms and volume at 0 K. So fast a quench leaves more disorder than a real glass has, and the composition may really crystallise or unmix.", "cell": "Number 5 of 6. One cell's values scatter about the glass's.", "atoms_in_the_cell": {"Al": 8, "Cu": 55, "Si": 15, "Y": 21}, "structure": {"method": "A learned potential's quench, relaxed in r²SCAN by VASP.", "cubic_cell_side_angstrom": 11.706, "positions_angstrom": {"Al": [[5.38, 3.3, 3.34], [5.31, 10.97, 5.53], [8.04, 4.74, 9.02], [3.61, 5.35, 3.58], [1.18, 7.15, 4.48], [10.35, 7.96, 1.88], [6.31, 8.68, 9.67], [8.99, 5.73, 5.03]], "Cu": [[8.87, 5.96, 2.41], [0.36, 9.12, 3.27], [7.22, 4.12, 1.85], [8.86, 3.9, 11.62], [11.12, 7.73, 8.88], [2.75, 11.32, 3.24], [11.09, 7.64, 11.29], [10.44, 7.81, 4.68], [4.39, 8.0, 8.05], [9.53, 3.12, 5.79], [4.48, 5.51, 7.83], [1.1, 0.39, 10.31], [7.45, 2.93, 7.13], [7.15, 0.2, 7.31], [1.81, 11.62, 7.97], [11.47, 1.35, 1.66], [0.25, 7.07, 6.75], [2.59, 7.89, 6.39], [5.15, 1.46, 9.81], [10.5, 0.07, 11.16], [10.96, 0.58, 8.76], [8.6, 7.34, 8.81], [3.39, 8.77, 0.64], [7.0, 9.95, 4.05], [5.02, 4.26, 5.57], [6.37, 6.44, 8.91], [0.54, 2.23, 4.04], [8.99, 10.49, 5.73], [3.27, 1.07, 11.42], [2.39, 0.43, 5.47], [10.41, 0.82, 4.9], [4.65, 4.62, 1.31], [5.35, 11.28, 3.01], [2.54, 4.17, 9.15], [5.74, 3.8, 8.87], [5.47, 10.34, 7.91], [9.76, 5.77, 7.36], [9.6, 9.44, 11.68], [0.48, 3.93, 1.65], [1.76, 9.05, 8.41], [2.07, 6.69, 8.61], [6.49, 11.16, 10.0], [0.06, 9.92, 9.9], [10.02, 3.39, 8.23], [6.95, 5.34, 6.68], [2.35, 4.21, 0.02], [2.88, 2.92, 4.84], [0.88, 5.8, 10.54], [11.13, 5.88, 3.18], [7.4, 3.9, 4.64], [4.47, 1.28, 4.31], [11.3, 4.9, 5.53], [6.45, 4.17, 11.14], [8.42, 8.19, 3.43], [10.18, 5.49, 9.94]], "Si": [[2.56, 1.84, 9.32], [4.57, 7.04, 1.62], [3.9, 11.02, 1.22], [9.42, 0.99, 7.06], [9.23, 1.66, 0.68], [8.18, 11.32, 11.58], [4.27, 3.3, 10.92], [0.45, 11.6, 3.54], [0.21, 4.96, 8.32], [4.67, 6.69, 5.81], [3.3, 10.14, 6.85], [1.22, 4.46, 3.81], [1.66, 8.16, 10.65], [10.61, 5.47, 0.66], [9.85, 8.26, 6.89]], "Y": [[4.11, 6.36, 10.59], [4.46, 1.76, 7.13], [7.93, 6.65, 11.55], [0.99, 10.37, 0.86], [7.05, 8.3, 6.4], [3.66, 10.39, 10.01], [9.77, 3.32, 2.98], [6.39, 6.31, 3.54], [9.03, 10.15, 8.9], [1.64, 6.6, 1.48], [0.61, 2.27, 6.95], [7.44, 1.15, 4.67], [6.4, 9.39, 1.18], [3.77, 8.72, 3.89], [6.14, 1.46, 0.94], [0.28, 10.06, 6.12], [8.12, 1.79, 9.65], [2.67, 2.23, 2.08], [11.62, 2.93, 10.76], [9.47, 10.84, 2.56], [2.35, 5.07, 6.39]]}}, "density": {"method": "The volume that VASP's r²SCAN gave after the learned potential's quench.", "known_error": "Against 31 measured amorphous metals it was 3% high on average, and its root-mean-square error in a change was 9%.", "g_per_cm3": 6.21}, "resistivity": {"method": "Calculated by the Kubo–Greenwood formula, in r²SCAN without spin, by our plane-wave PAW DFT code, at 500 eV on a shifted 3×3×3 mesh. The formula's delta function is broadened to a half-width of 0.1 eV at 1/e of its height. The conductivity is averaged over the axes. The structure is VASP's relaxed one, with no thermal motion, so the temperature enters only by the Fermi function. Spin–orbit coupling, localisation beyond the cell, and a real sample's impurities, voids and surfaces are left out.", "known_error": "It narrowly missed our bar on 93 measured amorphous metals with under 40% of Mn, Fe and Co. It was about 10% low on average, and the root-mean-square error of the logarithm was 26% (32% among films), against 53% for one constant. By a split made afterwards, the 71 that are based on transition metals give 21% against 28%, with 83% of clearly different pairs in the right order, where our bar is 85%. All ten that measure over 300 µΩ cm came out at 0.4 to 0.7 of that. Only one of the 93 held nitrogen, and none was a boride or phosphide of an early transition metal.", "cautions": ["Some of these results are doubtful; see the notes after them."], "at_300_k_microohm_cm": 186.0, "at_other_broadenings_microohm_cm": {"0.05 eV": 196.0, "0.2 eV": 191.0, "0.4 eV": 181.0}, "notes_on_the_results": {"cautions": ["In this cell, the program found no broadening at which the conductivity is level at 300 K.", "Among the checked alloys that were calculated at 100 to 200 µΩ cm, one constant did as well as this method (22%), so a small difference from another such alloy may not be real."]}}, "density_of_states": {"method": "Our sums over the same levels, in r²SCAN without spin, by our plane-wave PAW DFT code, each broadened by exp(−x²/s²) with s = 0.15 eV, and counting both spins.", "known_error": "It wasn't checked against measurements. A measured Sommerfeld coefficient is larger than the bare one, by the electrons' coupling to vibrations and spins.", "at_the_fermi_level_per_ev_and_atom": 0.38}, "run_times": ["r²SCAN ground state and Kubo–Greenwood sums in our DFT code (99 atoms): 266 s on 16 vCPUs (AMD EPYC)."]}